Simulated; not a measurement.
{"material": "amorphous SiO₂/largely crystalline HfO₂ with an oxide layer of 75% Dy and 25% Sm", "family": "dipole layers between amorphous silica and largely crystalline hafnia", "design": {"dopant": "Dy", "codopant": "Sm", "share": 25}, "added_cations_1e14_per_cm2": {"Dy": 5.44, "Sm": 1.81}, "method": "Learned potentials made this structure. NEP89 quenched the two films, and PET-MAD relaxed them, and then, with every mass set to 25 u, melted the middle of the stack at 5000 K, held it at 3200 K for 4.5 ps, cooled it to 1400 K in 9 ps and then to 100 K, and relaxed it. r²SCAN in our DFT code at 500 eV (PAW, Γ point, dipole correction) then relaxed it for up to 12 steps, towards 0.12 eV/Å. Atoms tagged 0 stayed where the potentials put them, and those tagged 2 moved as one body. The undoped stacks' and crystalline oxides' values were calculated beforehand in our DFT code, with the same PAW files. A threshold shift is the vacuum step of a blank, which is the same stack with a layer of HfO₂, less this stack's. The learned potential is poor for open 4f shells, so it melted Y in place of Dy, and only the DFT relaxation tells the two apart. There Dy is trivalent, with its 4f electrons held in the core, so their levels are left out of the gap. The learned potential is poor for open 4f shells, so it melted Y in place of Sm, and only the DFT relaxation tells the two apart. There Sm is trivalent, with its 4f electrons held in the core, so their levels are left out of the gap.", "check_against_measurements": "This method missed its check: for six elements, differences between mean shifts were 0.32 V off, where 0.25 was allowed and predicting no change gives 0.44. That supports a large change's direction, and not its size. The other quantities are unchecked. Measured with Dy alone, in other stacks: about −0.25 V from a 1 nm cap, of which an unknown share reached the interface (Van Elshocht et al., Journal of Vacuum Science and Technology B 27, 209, 2009). No measured shift was compared for Sm.", "limits": "There is no silicon channel, gate metal or fixed charge, and the layer was put at the interface by hand. The potentials have no explicit long-range electrostatics. PET-MAD's energies favour large dipoles more than r²SCAN's do, so it probably exaggerates differences between layers. The slab's free faces can set its gap. The melt's height is fixed by an assumed volume for each oxide, which the added thickness mostly repeats.", "note": "This is one small glass. Its step scatters from glass to glass by 0.6 to 1.2 V, depending on the layer, so only the mean of many is a prediction. A state's shares are as our DFT code divides it among the atoms, and another division would give other shares.", "caution": "Some of these results are doubtful; see the notes after them.", "zero_of_the_shifts": "The blank only adds HfO₂ to HfO₂, which should shift nothing, yet its vacuum step lies 0.26 ± 0.05 V from that of the stack with no layer, for an unknown cause. So the zero of these shifts is unsure by about that much, and those from the blank were mostly more negative than the measured ones.", "threshold_shift_of_all_cells_V": {"mean": -0.396, "standard_error": 0.062, "cells": 128, "mean_from_the_stack_with_no_layer": -0.131}, "r2SCAN": {"vacuum_step_hafnia_less_silica_eV": -0.668, "slab_gap_eV": 4.034, "highest_filled_state_shares": {"O": 0.95, "Si": 0.0, "Hf": 0.05, "Dy": 0.0, "Sm": 0.0}, "lowest_empty_state_shares": {"O": 0.45, "Si": 0.0, "Hf": 0.54, "Dy": 0.01, "Sm": 0.0}, "threshold_shift_V": -0.876, "largest_force_left_eV_per_angstrom": 0.178, "dopants": {"Dy": {"effective_coordination_number": 5.16, "oxygen_bond_angstrom": 2.236, "share_of_its_oxygens_on_Si": 0.41, "share_of_its_oxygens_on_Hf": 0.5}, "Sm": {"effective_coordination_number": 5.67, "oxygen_bond_angstrom": 2.32, "share_of_its_oxygens_on_Si": 0.5, "share_of_its_oxygens_on_Hf": 0.42}}, "Si_O_Si_bridges": 43, "oxygens_on_one_Si": 10, "O_O_bonds": 0}, "structure_from_the_learned_potentials": {"cell_angstrom": [10.5, 10.5, 29.0], "elements": "O Si Si Si O O O Si O O O O O O O Si O O Si Si O O Si O O Si O O Si O Si O Si O Si O O O Si O O O O O Si Si O O O Si O O O O Si O O Si O O O O O Si O Si O Si Si Si O O O O O Hf O Hf O O Hf Hf Hf Hf Hf O O O Hf O O O O Hf O Hf O O O O O O O O O O O O O Hf O Hf Hf O Hf Hf O O O O Hf Hf O O O Hf O O Hf O Hf Hf Hf O O O Hf O O O O Hf O O O O O Dy O Dy O O Dy O O O O O Dy Dy O Sm Sm Dy", "tags": "11101010011010101100010010001110100001111110111101101010100001010011101011112111111121212122222122121222122212212221111121112221112222112212212111111111111111111111", "positions_angstrom": [[10.005, 7.469, 13.329], [6.397, 9.707, 10.394], [4.15, 5.189, 12.414], [6.634, 8.382, 7.507], [7.497, 0.401, 10.535], [3.826, 2.789, 8.821], [8.478, 1.753, 12.459], [9.465, 2.589, 8.274], [0.504, 2.255, 7.81], [8.761, 5.381, 9.962], [0.769, 6.194, 10.405], [0.215, 10.23, 7.768], [6.267, 8.602, 11.568], [9.564, 5.928, 6.087], [4.974, 0.002, 10.437], [0.152, 10.073, 6.132], [0.938, 1.4, 12.536], [3.531, 2.053, 11.231], [8.408, 1.641, 5.838], [4.251, 2.934, 7.282], [5.741, 6.997, 7.508], [1.786, 0.892, 15.082], [5.97, 5.375, 7.429], [7.142, 5.053, 6.366], [7.178, 3.121, 10.649], [5.689, 0.572, 6.1], [8.088, 7.968, 6.963], [10.138, 7.206, 8.397], [1.35, 0.21, 11.522], [2.494, 5.564, 12.361], [7.264, 4.743, 10.278], [8.391, 1.663, 7.472], [3.384, 3.332, 10.288], [6.766, 9.087, 8.949], [2.854, 0.858, 6.145], [1.548, 0.157, 5.473], [4.211, 0.313, 5.43], [1.312, 0.723, 9.993], [9.801, 6.623, 9.869], [10.297, 5.68, 18.147], [4.337, 4.494, 10.931], [8.57, 9.605, 12.71], [1.837, 3.836, 10.497], [4.683, 4.481, 6.982], [9.668, 8.544, 12.184], [5.861, 7.8, 12.958], [7.15, 7.325, 13.79], [9.374, 2.177, 9.848], [3.076, 2.492, 6.22], [8.134, 1.842, 10.848], [0.028, 4.911, 12.528], [6.43, 4.784, 8.865], [9.155, 7.764, 10.853], [9.149, 4.119, 7.878], [1.193, 5.014, 11.44], [2.651, 0.53, 7.755], [6.905, 5.438, 11.662], [9.586, 7.378, 6.864], [9.504, 0.503, 5.439], [8.792, 3.213, 5.439], [6.974, 1.133, 5.249], [2.84, 10.185, 11.988], [6.045, 9.573, 6.594], [4.14, 0.643, 11.656], [5.433, 1.809, 7.136], [8.686, 4.574, 6.384], [0.469, 9.392, 11.737], [8.54, 0.491, 13.525], [0.663, 1.571, 14.146], [1.196, 0.878, 8.389], [4.807, 0.856, 13.092], [10.424, 8.464, 5.967], [8.719, 3.07, 19.933], [5.148, 8.743, 14.072], [1.665, 5.307, 15.613], [8.769, 7.167, 17.667], [10.309, 1.409, 21.936], [6.85, 4.258, 19.677], [5.163, 8.084, 20.042], [0.443, 3.081, 17.906], [5.084, 1.355, 17.583], [0.167, 4.126, 19.673], [10.287, 9.532, 19.651], [6.772, 9.364, 19.439], [6.809, 5.188, 23.324], [7.542, 5.471, 18.289], [5.06, 9.14, 23.689], [3.357, 2.435, 17.656], [5.06, 7.772, 22.219], [8.67, 5.831, 15.954], [3.304, 3.937, 21.739], [6.808, 6.656, 21.93], [10.312, 3.937, 21.742], [10.308, 5.186, 23.327], [3.306, 1.408, 21.933], [8.441, 1.614, 18.373], [5.056, 3.891, 23.689], [1.561, 9.136, 23.69], [1.446, 5.498, 20.133], [10.308, 6.656, 21.934], [4.94, 0.068, 16.097], [1.56, 3.89, 23.701], [1.558, 1.079, 23.751], [8.558, 1.083, 23.75], [1.511, 0.127, 19.985], [8.555, 6.334, 23.748], [6.816, 3.935, 21.741], [5.06, 1.081, 23.743], [6.351, 2.593, 18.785], [5.059, 2.522, 22.218], [6.816, 9.185, 21.735], [1.662, 1.546, 18.456], [1.558, 7.771, 22.216], [1.557, 6.333, 23.748], [8.559, 7.773, 22.216], [1.618, 6.683, 18.615], [8.476, 0.115, 19.876], [3.157, 5.507, 17.973], [8.374, 3.061, 16.944], [1.533, 8.115, 20.112], [10.308, 10.433, 23.322], [3.202, 9.435, 19.507], [1.484, 2.688, 20.136], [5.384, 5.635, 16.602], [3.31, 6.657, 21.934], [6.811, 10.437, 23.32], [10.311, 9.186, 21.735], [8.841, 8.653, 16.274], [7.079, 4.514, 16.318], [8.56, 8.048, 19.721], [1.558, 2.524, 22.225], [8.56, 2.526, 22.223], [3.308, 10.433, 23.32], [8.564, 3.891, 23.7], [7.072, 0.265, 17.706], [10.235, 0.534, 18.002], [3.307, 5.186, 23.325], [6.812, 1.408, 21.931], [6.616, 8.039, 17.794], [5.06, 6.333, 23.751], [8.562, 9.14, 23.692], [4.913, 6.629, 18.376], [3.308, 9.185, 21.734], [1.88, 8.524, 15.0], [7.291, 0.608, 14.505], [0.23, 3.007, 14.579], [9.902, 0.496, 14.439], [1.417, 6.674, 14.034], [5.21, 5.259, 19.754], [0.428, 9.634, 16.234], [4.932, 0.088, 19.253], [4.42, 4.196, 13.658], [6.76, 9.236, 15.718], [2.469, 10.326, 17.713], [4.723, 6.684, 12.583], [5.553, 2.921, 16.09], [7.41, 4.095, 14.382], [0.155, 8.236, 18.008], [5.985, 2.509, 13.995], [3.479, 10.021, 14.606], [3.322, 7.915, 18.218], [8.419, 5.663, 13.229], [10.294, 4.253, 16.23], [3.588, 4.302, 16.284]]}, "structure_after_r2SCAN": {"cell_angstrom": [10.5, 10.5, 29.0], "elements": "O Si Si Si O O O Si O O O O O O O Si O O Si Si O O Si O O Si O O Si O Si O Si O Si O O O Si O O O O O Si Si O O O Si O O O O Si O O Si O O O O O Si O Si O Si Si Si O O O O O Hf O Hf O O Hf Hf Hf Hf Hf O O O Hf O O O O Hf O Hf O O O O O O O O O O O O O Hf O Hf Hf O Hf Hf O O O O Hf Hf O O O Hf O O Hf O Hf Hf Hf O O O Hf O O O O Hf O O O O O Dy O Dy O O Dy O O O O O Dy Dy O Sm Sm Dy", "tags": "11101010011010101100010010001110100001111110111101101010100001010011101011112111111121212122222122121222122212212221111121112221112222112212212111111111111111111111", "positions_angstrom": [[10.358, 7.713, 13.408], [6.509, 9.832, 10.351], [4.467, 5.251, 12.246], [6.634, 8.382, 7.507], [7.703, 0.428, 10.467], [3.826, 2.789, 8.821], [8.654, 1.901, 12.38], [9.465, 2.589, 8.274], [0.504, 2.255, 7.81], [8.766, 5.357, 10.046], [0.869, 6.112, 10.26], [0.215, 10.23, 7.768], [6.321, 8.783, 11.559], [9.564, 5.928, 6.087], [5.2, 0.28, 10.391], [0.152, 10.073, 6.132], [1.148, 1.082, 12.494], [3.589, 2.101, 11.287], [8.408, 1.641, 5.838], [4.251, 2.934, 7.282], [5.741, 6.997, 7.508], [1.967, 0.97, 15.111], [5.97, 5.375, 7.429], [7.142, 5.053, 6.366], [7.184, 3.128, 10.656], [5.689, 0.572, 6.1], [8.088, 7.968, 6.963], [10.138, 7.206, 8.397], [1.606, 0.034, 11.377], [2.772, 5.61, 12.168], [7.225, 4.751, 10.286], [8.391, 1.663, 7.472], [3.449, 3.335, 10.289], [6.766, 9.087, 8.949], [2.854, 0.858, 6.145], [1.548, 0.157, 5.473], [4.211, 0.313, 5.43], [1.361, 0.749, 9.966], [9.872, 6.551, 9.863], [10.755, 5.867, 17.818], [4.481, 4.497, 10.777], [9.054, 9.8, 12.478], [1.908, 3.814, 10.508], [4.683, 4.481, 6.982], [10.003, 8.564, 12.106], [5.928, 7.957, 12.926], [7.305, 7.594, 13.684], [9.45, 2.277, 9.846], [3.076, 2.492, 6.22], [8.22, 1.906, 10.81], [0.29, 5.182, 12.554], [6.43, 4.784, 8.865], [9.286, 7.617, 10.984], [9.149, 4.119, 7.878], [1.395, 5.074, 11.406], [2.651, 0.53, 7.755], [6.758, 5.483, 11.623], [9.586, 7.378, 6.864], [9.504, 0.503, 5.439], [8.792, 3.213, 5.439], [6.974, 1.133, 5.249], [3.117, 10.081, 11.742], [6.045, 9.573, 6.594], [4.285, 0.713, 11.647], [5.433, 1.809, 7.136], [8.686, 4.574, 6.384], [0.842, 9.124, 11.413], [8.815, 0.606, 13.374], [0.975, 1.615, 14.016], [1.196, 0.878, 8.389], [4.876, 0.913, 13.115], [10.424, 8.464, 5.967], [9.225, 3.198, 19.624], [5.196, 8.796, 14.09], [2.164, 5.602, 15.312], [9.177, 7.253, 17.426], [10.84, 1.557, 21.616], [7.341, 4.383, 19.393], [5.628, 8.228, 19.752], [0.975, 3.296, 17.544], [5.42, 1.478, 17.441], [0.665, 4.285, 19.324], [10.812, 9.682, 19.342], [7.294, 9.518, 19.187], [7.34, 5.336, 23.004], [8.077, 5.547, 18.01], [5.592, 9.288, 23.369], [3.808, 2.773, 17.353], [5.592, 7.92, 21.898], [8.99, 5.931, 15.615], [3.836, 4.086, 21.418], [7.34, 6.804, 21.61], [10.844, 4.085, 21.421], [10.84, 5.334, 23.007], [3.838, 1.556, 21.613], [8.902, 1.718, 18.093], [5.587, 4.039, 23.369], [2.093, 9.285, 23.37], [1.944, 5.653, 19.749], [10.839, 6.804, 21.614], [5.536, 0.288, 15.904], [2.092, 4.038, 23.381], [2.089, 1.227, 23.431], [9.09, 1.231, 23.43], [2.046, 0.244, 19.54], [9.086, 6.483, 23.428], [7.347, 4.083, 21.421], [5.591, 1.229, 23.423], [6.822, 2.741, 18.496], [5.591, 2.67, 21.897], [7.348, 9.333, 21.415], [2.167, 1.752, 18.099], [2.089, 7.919, 21.896], [2.089, 6.481, 23.428], [9.091, 7.922, 21.896], [2.088, 6.885, 18.264], [9.028, 0.248, 19.614], [3.635, 5.744, 17.649], [8.879, 3.111, 16.631], [2.061, 8.268, 19.789], [10.84, 10.582, 23.001], [3.81, 9.604, 19.261], [1.97, 2.82, 19.79], [5.883, 5.766, 16.344], [3.842, 6.805, 21.614], [7.342, 10.585, 23.0], [10.842, 9.334, 21.414], [9.134, 8.68, 15.992], [7.499, 4.521, 16.094], [9.064, 8.158, 19.443], [2.089, 2.672, 21.905], [9.092, 2.674, 21.903], [3.839, 10.581, 23.0], [9.095, 4.039, 23.38], [7.567, 0.344, 17.5], [10.744, 0.679, 17.677], [3.839, 5.334, 23.005], [7.344, 1.556, 21.61], [7.065, 8.122, 17.573], [5.592, 6.482, 23.431], [9.094, 9.288, 23.371], [5.37, 6.777, 18.098], [3.839, 9.333, 21.413], [2.205, 8.703, 14.994], [7.496, 0.554, 14.23], [0.845, 3.148, 14.142], [10.062, 0.788, 14.41], [1.927, 6.98, 13.775], [5.719, 5.405, 19.454], [0.512, 9.71, 15.891], [5.561, 0.271, 19.185], [4.728, 4.262, 13.501], [7.055, 9.236, 15.51], [3.543, 10.794, 17.529], [4.81, 6.82, 12.556], [5.966, 3.031, 15.876], [7.735, 4.122, 14.148], [0.59, 8.417, 17.695], [6.281, 2.524, 13.837], [3.785, 10.224, 14.877], [3.826, 8.168, 17.876], [8.621, 5.877, 13.108], [10.764, 4.446, 15.798], [4.062, 4.512, 15.954]]}, "notes_on_the_results": {"known_limit": "Where our DFT code holds a lanthanide's 4f shell in the core, it uses pslibrary's PAW files with an added f projector. That projector was set by agreement with VASP, so a repeat in VASP isn't wholly independent. "}, "run_times": ["melt and quench of 2 cells with the learned potential PET-MAD, 64 runs (164 atoms): 2,102 to 5,793 s each on 4 vCPUs (AMD EPYC, Intel Xeon).", "r²SCAN relaxation in our DFT code, 128 runs (164 atoms): 162 to 1,256 s each on 16 vCPUs (AMD EPYC, Intel Xeon).", "HSE06 single point in our DFT code, 4 runs (164 atoms): 432 to 1,277 s each on 16 vCPUs (AMD EPYC, Intel Xeon)."]}